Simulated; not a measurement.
{"formula": "PtAgAu", "space_group": "C2/m", "property": "optical response and colour of a metal", "method": {"name": "r²SCAN", "program": "dft", "known_error": "In our tests on 21 metals, its reflectance near 633 nm missed the measured one by 4 percentage points in the median, but by 19 to 28 in copper, TiN and AuAl₂, and in an earlier test by 38 in VN."}, "notes": ["The spectrum is that of independent particles, without local fields or spin–orbit coupling. The free electrons' damping isn't calculated, but taken as 0.1 eV. The transitions between bands are smeared by 0.1 eV, and their lifetimes, which would smooth peaks and dips, are left out.", "A reflectance is a flat surface's at normal incidence, and the colour is that of its mirror reflection in daylight. They and ε are means over polarisations. The film is free-standing and has that mean ε, and the sunlight is AM1.5G. The sphere is far smaller than the wavelength, and a value for a range is a mean over photon energy.", "r²SCAN puts the filled d bands of Ag and Au too high, so any transitions from them begin too low, in a true metal by some tenths of an eV.", "The lowest plasmon is taken as the first energy at which ε₁ rises through zero with an ε₂ under 2, or under 5 if that zero is sharp. The strongest peak of energy loss can lie far higher. Over 8 eV ε₁ often grazes zero, so the plasmon can be many eV wide, and another zero could have counted. Its energy hasn't been tested against measurement."], "values": {"unscreened_plasma_energy_of_free_electrons_eV": 5.77, "least_unscreened_plasma_energy_over_polarisations_eV": 5.28, "polarisation_of_plasmon_and_onset": "in the direction in which the crystal conducts best", "lowest_plasmon_eV": 23.02, "interband_onset_eV": null, "reflectance_percent": {"450 nm": 55, "550 nm": 59, "633 nm": 61, "650 nm": 62}, "permittivity_at_633_nm": {"ε1": -6.6, "ε2": 20}, "interband_ε2": {"0.5 eV": 49, "0.75 eV": 33, "1 eV": 27, "1.25 eV": 22, "1.5 eV": 21, "2 eV": 19, "3 eV": 11, "5 eV": 5.2}, "plasmonic_quality_−ε1/ε2_at_633_nm": 0.33, "colour_CIELAB": {"L*": 81, "a*": 0, "b*": 4, "C*": 4}, "sunlight_absorbed_by_an_opaque_piece_percent": 36, "daylight_through_a_10_nm_film_percent": 25, "width_of_hyperbolic_range_eV": 0.0, "absorption_of_a_small_sphere_in_water_um2_per_um3": {"400 to 700 nm": 18, "700 to 1350 nm": 5.2}, "mean_interband_ε2_from_800_to_2500_nm": 29}, "structure": {"cell": {"a": 8.942, "b": 4.131, "c": 5.645, "beta": 107.5}, "sites": [["Pt", "4i", 0.166, 0, 0.0796], ["Ag", "4i", 0.4977, 0, 0.246], ["Au", "4i", 0.1689, 0, 0.5865]], "relaxed_in": "r²SCAN", "starting_structure": "a calculated one from the Alexandria database"}, "ground_state": {"method": "r²SCAN", "program": "dft", "energy_above_hull_meV_per_atom": 52, "magnetic_order": "none"}, "notes_on_the_results": {"notes": ["The free electrons' plasma energy is 5.77 eV (6.4 nearly perpendicular to the ab plane, 5.5 along b and 5.3 at 5° from a). The plasmon is given for light polarised in the direction in which the crystal conducts best. That polarisation's ε₁ first rises through zero at 5.88 eV, but with an ε₂ of 4.2 that is too damped to count as a plasmon. With such a loss a zero counts only if its width is under a fifth of its energy, and this one's width is more than that energy. The lowest zero that is sharp, or has little loss, is the plasmon at 23.02 eV.", "For light polarised in the direction in which the crystal conducts best, the ε₂ of the transitions between bands is already over 1 at 0.3 eV, the lowest energy that is looked at, so no onset is given. A clear window, in which it stays under 1 just above the plasmon, is looked for only where the plasmon lies under 5 eV.", "At 633 nm, depending on the polarisation, the reflectance runs from 59 to 63%, a contrast of 4 points.", "The absorption of a small sphere of it in water has no strong, clear peak between 0.5 and 5 eV, but rises to 84 μm² per μm³ by 5 eV. The sphere's plasmon needs ε₁ near −3.5 and a small ε₂.", "From 5.58 eV to 5.97 eV, ε₁ is negative for one polarisation and positive for another, and that is the widest of several such stretches. But to count as hyperbolic it has to be larger in size than ε₂ in both, and no such range is 0.05 eV wide. Within that stretch it comes nearest at 5.78 eV, where ε is −0.17 + 4.3i at 16° from c and 0.17 + 4.4i along b."]}, "run_times": {"this_property": ["r²SCAN single point with independent-particle optics (6 atoms, 648 k-points, 324-point k-mesh for the optics, 98 bands, k·p interpolation between the k-points): 2.2 min on 4 vCPUs (Intel Xeon)."]}}